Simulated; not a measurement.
{"formula": "Bi2MoO6", "space_group": "Pca2_1", "property": "shifts of the vibrations at Γ with pressure", "method": {"name": "harmonic modes at Γ, from force constants by perturbation theory in r²SCAN, in cells with 2% less and more volume, with the shape and atoms relaxed", "program": "The DFT code, with our own scripts for the modes and their slopes", "known_error": "In our tests on 14 insulators without moments, half of 62 measured slopes, all under 10 cm⁻¹ per GPa, were met within 0.4, and nine in ten within 1.1."}, "notes": ["A Grüneisen parameter is −d ln ν/d ln V, and a slope is that times the frequency over the bulk modulus, both at zero pressure and 0 K.", "Under 50 cm⁻¹ neither a Grüneisen parameter nor a slope counts as a value, since a small error in the forces can change them much.", "In our tests, two codes' Grüneisen parameters differed by up to 0.15 for lines above 170 cm⁻¹, and mostly by up to 0.4 for those from 90 to 150, and none under 90 was compared. For a line near 90 cm⁻¹ that pressure softens fast, they were −5.9 and −4.4.", "Polar modes are taken at their transverse frequencies.", "The vibrations are calculated without spin–orbit coupling, which can shift them with such heavy atoms."], "caution": "Some of these results are doubtful; see the notes after them.", "values": {"highest_mode_slope_cm-1_per_GPa": 2.6, "highest_mode_gruneisen_parameter": 0.13, "least_gruneisen_parameter_of_modes_from_50_cm-1": null, "modes": [{"frequency_cm-1": 37, "symmetry": "B1", "allowed_in": "Raman and infrared", "gruneisen_parameter": null, "slope_cm-1_per_GPa": null, "kinetic_energy_and_motion": "Bi 95%"}, {"frequency_cm-1": 37, "symmetry": "A1", "allowed_in": "Raman and infrared", "gruneisen_parameter": null, "slope_cm-1_per_GPa": null, "kinetic_energy_and_motion": "Bi 91%"}, {"frequency_cm-1": 50, "symmetry": "B2", "allowed_in": "Raman and infrared", "gruneisen_parameter": null, "slope_cm-1_per_GPa": null, "kinetic_energy_and_motion": "Bi 44%, O 33%, Mo 24%"}, {"frequency_cm-1": 54, "symmetry": "A2", "allowed_in": "Raman", "gruneisen_parameter": -0.3, "slope_cm-1_per_GPa": -0.4, "kinetic_energy_and_motion": "Bi 89%"}, {"frequency_cm-1": 63, "symmetry": "B2", "allowed_in": "Raman and infrared", "gruneisen_parameter": 0.0, "slope_cm-1_per_GPa": -0.1, "kinetic_energy_and_motion": "Bi 87%"}, {"frequency_cm-1": 66, "symmetry": "B2", "allowed_in": "Raman and infrared", "gruneisen_parameter": 3.1, "slope_cm-1_per_GPa": 4.5, "kinetic_energy_and_motion": "Bi 81%, O 18%"}, {"frequency_cm-1": 67, "symmetry": "B1", "allowed_in": "Raman and infrared", "gruneisen_parameter": -0.4, "slope_cm-1_per_GPa": -0.6, "kinetic_energy_and_motion": "Bi 47%, Mo 32%, O 21%"}, {"frequency_cm-1": 67, "symmetry": "A1", "allowed_in": "Raman and infrared", "gruneisen_parameter": null, "slope_cm-1_per_GPa": null, "kinetic_energy_and_motion": "O 51%, Bi 43%"}, {"frequency_cm-1": 68, "symmetry": "A2", "allowed_in": "Raman", "gruneisen_parameter": 0.1, "slope_cm-1_per_GPa": 0.2, "kinetic_energy_and_motion": "Bi 98%"}, {"frequency_cm-1": 69, "symmetry": "A2", "allowed_in": "Raman", "gruneisen_parameter": 0.6, "slope_cm-1_per_GPa": 0.9, "kinetic_energy_and_motion": "Mo 50%, O 30%, Bi 19%; shifts MoO₄ groups"}, {"frequency_cm-1": 73, "symmetry": "A1", "allowed_in": "Raman and infrared", "gruneisen_parameter": 2.2, "slope_cm-1_per_GPa": 3.5, "kinetic_energy_and_motion": "Bi 61%, Mo 23%, O 17%"}, {"frequency_cm-1": 77, "symmetry": "A1", "allowed_in": "Raman and infrared", "gruneisen_parameter": null, "slope_cm-1_per_GPa": null, "kinetic_energy_and_motion": "O 54%, Bi 27%, Mo 18%"}, {"frequency_cm-1": 81, "symmetry": "B2", "allowed_in": "Raman and infrared", "gruneisen_parameter": null, "slope_cm-1_per_GPa": null, "kinetic_energy_and_motion": "O 67%, Bi 28%; turns MoO₄ groups"}, {"frequency_cm-1": 81, "symmetry": "A2", "allowed_in": "Raman", "gruneisen_parameter": 0.5, "slope_cm-1_per_GPa": 0.8, "kinetic_energy_and_motion": "Bi 91%"}, {"frequency_cm-1": 82, "symmetry": "B1", "allowed_in": "Raman and infrared", "gruneisen_parameter": 1.1, "slope_cm-1_per_GPa": 1.9, "kinetic_energy_and_motion": "Bi 69%, O 21%"}, {"frequency_cm-1": 84, "symmetry": "A2", "allowed_in": "Raman", "gruneisen_parameter": 0.4, "slope_cm-1_per_GPa": 0.7, "kinetic_energy_and_motion": "Bi 98%"}, {"frequency_cm-1": 88, "symmetry": "B1", "allowed_in": "Raman and infrared", "gruneisen_parameter": 1.5, "slope_cm-1_per_GPa": 2.9, "kinetic_energy_and_motion": "Bi 97%"}, {"frequency_cm-1": 94, "symmetry": "A1", "allowed_in": "Raman and infrared", "gruneisen_parameter": 0.6, "slope_cm-1_per_GPa": 1.3, "kinetic_energy_and_motion": "Bi 57%, O 27%, Mo 17%"}, {"frequency_cm-1": 95, "symmetry": "B2", "allowed_in": "Raman and infrared", "gruneisen_parameter": -0.6, "slope_cm-1_per_GPa": -1.3, "kinetic_energy_and_motion": "O 37%, Mo 36%, Bi 27%; shifts MoO₄ groups"}, {"frequency_cm-1": 100, "symmetry": "B2", "allowed_in": "Raman and infrared", "gruneisen_parameter": 1.4, "slope_cm-1_per_GPa": 3.0, "kinetic_energy_and_motion": "Bi 38%, O 32%, Mo 30%; shifts MoO₄ groups"}, {"frequency_cm-1": 101, "symmetry": "A1", "allowed_in": "Raman and infrared", "gruneisen_parameter": 0.4, "slope_cm-1_per_GPa": 1.0, "kinetic_energy_and_motion": "Bi 57%, O 22%, Mo 22%"}, {"frequency_cm-1": 102, "symmetry": "A2", "allowed_in": "Raman", "gruneisen_parameter": 0.5, "slope_cm-1_per_GPa": 1.1, "kinetic_energy_and_motion": "Bi 90%"}, {"frequency_cm-1": 103, "symmetry": "A2", "allowed_in": "Raman", "gruneisen_parameter": 0.7, "slope_cm-1_per_GPa": 1.5, "kinetic_energy_and_motion": "Bi 94%"}, {"frequency_cm-1": 126, "symmetry": "A1", "allowed_in": "Raman and infrared", "gruneisen_parameter": 4.1, "slope_cm-1_per_GPa": 11.4, "kinetic_energy_and_motion": "O 80%; turns MoO₄ groups"}, {"frequency_cm-1": 130, "symmetry": "B1", "allowed_in": "Raman and infrared", "gruneisen_parameter": -0.4, "slope_cm-1_per_GPa": -1.2, "kinetic_energy_and_motion": "O 86%; turns MoO₄ groups"}, {"frequency_cm-1": 130, "symmetry": "B2", "allowed_in": "Raman and infrared", "gruneisen_parameter": 3.8, "slope_cm-1_per_GPa": 10.9, "kinetic_energy_and_motion": "O 71%, Bi 27%; turns MoO₄ groups"}, {"frequency_cm-1": 138, "symmetry": "A1", "allowed_in": "Raman and infrared", "gruneisen_parameter": 3.6, "slope_cm-1_per_GPa": 10.8, "kinetic_energy_and_motion": "Bi 59%, O 41%"}, {"frequency_cm-1": 140, "symmetry": "A2", "allowed_in": "Raman", "gruneisen_parameter": -0.9, "slope_cm-1_per_GPa": -2.6, "kinetic_energy_and_motion": "O 83%; turns MoO₄ groups"}, {"frequency_cm-1": 149, "symmetry": "B2", "allowed_in": "Raman and infrared", "gruneisen_parameter": 1.2, "slope_cm-1_per_GPa": 3.8, "kinetic_energy_and_motion": "Bi 88%"}, {"frequency_cm-1": 151, "symmetry": "A1", "allowed_in": "Raman and infrared", "gruneisen_parameter": 2.8, "slope_cm-1_per_GPa": 9.3, "kinetic_energy_and_motion": "O 40%, Bi 39%, Mo 20%"}, {"frequency_cm-1": 155, "symmetry": "B1", "allowed_in": "Raman and infrared", "gruneisen_parameter": 1.1, "slope_cm-1_per_GPa": 3.6, "kinetic_energy_and_motion": "Bi 95%"}, {"frequency_cm-1": 157, "symmetry": "B2", "allowed_in": "Raman and infrared", "gruneisen_parameter": 0.7, "slope_cm-1_per_GPa": 2.3, "kinetic_energy_and_motion": "Bi 80%, O 16%"}, {"frequency_cm-1": 158, "symmetry": "B1", "allowed_in": "Raman and infrared", "gruneisen_parameter": 1.1, "slope_cm-1_per_GPa": 3.6, "kinetic_energy_and_motion": "Bi 97%"}, {"frequency_cm-1": 186, "symmetry": "B2", "allowed_in": "Raman and infrared", "gruneisen_parameter": 1.17, "slope_cm-1_per_GPa": 4.7, "kinetic_energy_and_motion": "Mo 55%, O 42%; shifts MoO₄ groups"}, {"frequency_cm-1": 190, "symmetry": "A1", "allowed_in": "Raman and infrared", "gruneisen_parameter": 0.94, "slope_cm-1_per_GPa": 3.9, "kinetic_energy_and_motion": "Mo 53%, O 47%; shifts MoO₄ groups"}, {"frequency_cm-1": 192, "symmetry": "A2", "allowed_in": "Raman", "gruneisen_parameter": 0.13, "slope_cm-1_per_GPa": 0.6, "kinetic_energy_and_motion": "O 60%, Mo 40%"}, {"frequency_cm-1": 196, "symmetry": "B1", "allowed_in": "Raman and infrared", "gruneisen_parameter": 0.1, "slope_cm-1_per_GPa": 0.4, "kinetic_energy_and_motion": "O 55%, Mo 44%; shifts MoO₄ groups"}, {"frequency_cm-1": 207, "symmetry": "A1", "allowed_in": "Raman and infrared", "gruneisen_parameter": 0.54, "slope_cm-1_per_GPa": 2.5, "kinetic_energy_and_motion": "O 66%, Bi 33%; stretches Bi–O"}, {"frequency_cm-1": 210, "symmetry": "A1", "allowed_in": "Raman and infrared", "gruneisen_parameter": 0.69, "slope_cm-1_per_GPa": 3.2, "kinetic_energy_and_motion": "O 60%, Bi 36%; stretches Bi–O"}, {"frequency_cm-1": 216, "symmetry": "A2", "allowed_in": "Raman", "gruneisen_parameter": 1.62, "slope_cm-1_per_GPa": 7.6, "kinetic_energy_and_motion": "Mo 57%, O 42%; shifts MoO₄ groups"}, {"frequency_cm-1": 218, "symmetry": "B1", "allowed_in": "Raman and infrared", "gruneisen_parameter": 1.36, "slope_cm-1_per_GPa": 6.5, "kinetic_energy_and_motion": "Mo 58%, O 39%; shifts MoO₄ groups"}, {"frequency_cm-1": 224, "symmetry": "B1", "allowed_in": "Raman and infrared", "gruneisen_parameter": 1.81, "slope_cm-1_per_GPa": 8.8, "kinetic_energy_and_motion": "O 85%; stretches Bi–O"}, {"frequency_cm-1": 230, "symmetry": "B1", "allowed_in": "Raman and infrared", "gruneisen_parameter": 0.6, "slope_cm-1_per_GPa": 3.0, "kinetic_energy_and_motion": "O 91%; stretches Bi–O"}, {"frequency_cm-1": 252, "symmetry": "A2", "allowed_in": "Raman", "gruneisen_parameter": 0.29, "slope_cm-1_per_GPa": 1.6, "kinetic_energy_and_motion": "O 66%, Mo 33%"}, {"frequency_cm-1": 253, "symmetry": "B2", "allowed_in": "Raman and infrared", "gruneisen_parameter": 0.77, "slope_cm-1_per_GPa": 4.3, "kinetic_energy_and_motion": "O 89%; stretches Bi–O"}, {"frequency_cm-1": 254, "symmetry": "B1", "allowed_in": "Raman and infrared", "gruneisen_parameter": 1.51, "slope_cm-1_per_GPa": 8.4, "kinetic_energy_and_motion": "O 79%, Mo 20%; stretches Bi–O"}, {"frequency_cm-1": 255, "symmetry": "A1", "allowed_in": "Raman and infrared", "gruneisen_parameter": 0.24, "slope_cm-1_per_GPa": 1.4, "kinetic_energy_and_motion": "O 92%; stretches Bi–O"}, {"frequency_cm-1": 262, "symmetry": "B2", "allowed_in": "Raman and infrared", "gruneisen_parameter": 0.78, "slope_cm-1_per_GPa": 4.5, "kinetic_energy_and_motion": "O 93%; stretches Bi–O"}, {"frequency_cm-1": 277, "symmetry": "A1", "allowed_in": "Raman and infrared", "gruneisen_parameter": 0.61, "slope_cm-1_per_GPa": 3.7, "kinetic_energy_and_motion": "O 92%; stretches Bi–O"}, {"frequency_cm-1": 280, "symmetry": "B1", "allowed_in": "Raman and infrared", "gruneisen_parameter": 1.2, "slope_cm-1_per_GPa": 7.3, "kinetic_energy_and_motion": "O 94%; turns MoO₄ groups"}, {"frequency_cm-1": 281, "symmetry": "A2", "allowed_in": "Raman", "gruneisen_parameter": 1.06, "slope_cm-1_per_GPa": 6.5, "kinetic_energy_and_motion": "O 94%; stretches Bi–O"}, {"frequency_cm-1": 285, "symmetry": "A1", "allowed_in": "Raman and infrared", "gruneisen_parameter": 0.17, "slope_cm-1_per_GPa": 1.1, "kinetic_energy_and_motion": "O 91%; bends MoO₄ groups"}, {"frequency_cm-1": 286, "symmetry": "B2", "allowed_in": "Raman and infrared", "gruneisen_parameter": 0.35, "slope_cm-1_per_GPa": 2.2, "kinetic_energy_and_motion": "O 92%"}, {"frequency_cm-1": 294, "symmetry": "A2", "allowed_in": "Raman", "gruneisen_parameter": 0.68, "slope_cm-1_per_GPa": 4.4, "kinetic_energy_and_motion": "O 95%; stretches Bi–O"}, {"frequency_cm-1": 299, "symmetry": "B2", "allowed_in": "Raman and infrared", "gruneisen_parameter": -0.07, "slope_cm-1_per_GPa": -0.4, "kinetic_energy_and_motion": "O 95%; stretches Bi–O"}, {"frequency_cm-1": 300, "symmetry": "A2", "allowed_in": "Raman", "gruneisen_parameter": 0.66, "slope_cm-1_per_GPa": 4.3, "kinetic_energy_and_motion": "O 88%; bends MoO₄ groups"}, {"frequency_cm-1": 300, "symmetry": "B1", "allowed_in": "Raman and infrared", "gruneisen_parameter": 0.42, "slope_cm-1_per_GPa": 2.8, "kinetic_energy_and_motion": "O 88%; bends MoO₄ groups"}, {"frequency_cm-1": 304, "symmetry": "A2", "allowed_in": "Raman", "gruneisen_parameter": 1.06, "slope_cm-1_per_GPa": 7.1, "kinetic_energy_and_motion": "O 97%; stretches Bi–O"}, {"frequency_cm-1": 306, "symmetry": "B2", "allowed_in": "Raman and infrared", "gruneisen_parameter": 0.26, "slope_cm-1_per_GPa": 1.7, "kinetic_energy_and_motion": "O 98%; bends MoO₄ groups"}, {"frequency_cm-1": 320, "symmetry": "B1", "allowed_in": "Raman and infrared", "gruneisen_parameter": 0.23, "slope_cm-1_per_GPa": 1.6, "kinetic_energy_and_motion": "O 91%; bends MoO₄ groups"}, {"frequency_cm-1": 321, "symmetry": "A1", "allowed_in": "Raman and infrared", "gruneisen_parameter": 0.2, "slope_cm-1_per_GPa": 1.4, "kinetic_energy_and_motion": "O 88%; bends MoO₄ groups"}, {"frequency_cm-1": 328, "symmetry": "A2", "allowed_in": "Raman", "gruneisen_parameter": -0.31, "slope_cm-1_per_GPa": -2.2, "kinetic_energy_and_motion": "O 85%; bends MoO₄ groups"}, {"frequency_cm-1": 333, "symmetry": "B1", "allowed_in": "Raman and infrared", "gruneisen_parameter": 0.07, "slope_cm-1_per_GPa": 0.5, "kinetic_energy_and_motion": "O 85%, Mo 15%; bends MoO₄ groups"}, {"frequency_cm-1": 344, "symmetry": "A1", "allowed_in": "Raman and infrared", "gruneisen_parameter": -0.3, "slope_cm-1_per_GPa": -2.2, "kinetic_energy_and_motion": "O 98%; stretches Bi–O"}, {"frequency_cm-1": 345, "symmetry": "A2", "allowed_in": "Raman", "gruneisen_parameter": 0.06, "slope_cm-1_per_GPa": 0.5, "kinetic_energy_and_motion": "O 92%; bends MoO₄ groups"}, {"frequency_cm-1": 352, "symmetry": "B2", "allowed_in": "Raman and infrared", "gruneisen_parameter": -0.25, "slope_cm-1_per_GPa": -1.9, "kinetic_energy_and_motion": "O 77%, Mo 23%; bends MoO₄ groups"}, {"frequency_cm-1": 364, "symmetry": "B2", "allowed_in": "Raman and infrared", "gruneisen_parameter": 0.58, "slope_cm-1_per_GPa": 4.6, "kinetic_energy_and_motion": "O 85%; stretches Bi–O"}, {"frequency_cm-1": 364, "symmetry": "A1", "allowed_in": "Raman and infrared", "gruneisen_parameter": -0.22, "slope_cm-1_per_GPa": -1.8, "kinetic_energy_and_motion": "O 86%; bends MoO₄ groups"}, {"frequency_cm-1": 378, "symmetry": "A1", "allowed_in": "Raman and infrared", "gruneisen_parameter": -0.12, "slope_cm-1_per_GPa": -1.0, "kinetic_energy_and_motion": "O 98%; stretches Bi–O"}, {"frequency_cm-1": 390, "symmetry": "A1", "allowed_in": "Raman and infrared", "gruneisen_parameter": 0.05, "slope_cm-1_per_GPa": 0.4, "kinetic_energy_and_motion": "O 99%; stretches Bi–O"}, {"frequency_cm-1": 391, "symmetry": "B1", "allowed_in": "Raman and infrared", "gruneisen_parameter": 0.29, "slope_cm-1_per_GPa": 2.5, "kinetic_energy_and_motion": "O 97%; bends MoO₄ groups"}, {"frequency_cm-1": 393, "symmetry": "A2", "allowed_in": "Raman", "gruneisen_parameter": 0.34, "slope_cm-1_per_GPa": 2.9, "kinetic_energy_and_motion": "O 98%; bends MoO₄ groups"}, {"frequency_cm-1": 398, "symmetry": "B2", "allowed_in": "Raman and infrared", "gruneisen_parameter": 0.42, "slope_cm-1_per_GPa": 3.6, "kinetic_energy_and_motion": "O 95%; bends MoO₄ groups"}, {"frequency_cm-1": 402, "symmetry": "B2", "allowed_in": "Raman and infrared", "gruneisen_parameter": 0.51, "slope_cm-1_per_GPa": 4.5, "kinetic_energy_and_motion": "O 86%; bends MoO₄ groups"}, {"frequency_cm-1": 405, "symmetry": "A1", "allowed_in": "Raman and infrared", "gruneisen_parameter": 0.33, "slope_cm-1_per_GPa": 2.9, "kinetic_energy_and_motion": "O 93%; bends MoO₄ groups"}, {"frequency_cm-1": 406, "symmetry": "A1", "allowed_in": "Raman and infrared", "gruneisen_parameter": 0.3, "slope_cm-1_per_GPa": 2.7, "kinetic_energy_and_motion": "O 88%; bends MoO₄ groups"}, {"frequency_cm-1": 407, "symmetry": "B1", "allowed_in": "Raman and infrared", "gruneisen_parameter": 0.41, "slope_cm-1_per_GPa": 3.6, "kinetic_energy_and_motion": "O 97%; bends MoO₄ groups"}, {"frequency_cm-1": 414, "symmetry": "A2", "allowed_in": "Raman", "gruneisen_parameter": 0.4, "slope_cm-1_per_GPa": 3.6, "kinetic_energy_and_motion": "O 96%; bends MoO₄ groups"}, {"frequency_cm-1": 419, "symmetry": "B2", "allowed_in": "Raman and infrared", "gruneisen_parameter": 1.01, "slope_cm-1_per_GPa": 9.2, "kinetic_energy_and_motion": "O 98%; stretches Bi–O"}, {"frequency_cm-1": 436, "symmetry": "B1", "allowed_in": "Raman and infrared", "gruneisen_parameter": 0.42, "slope_cm-1_per_GPa": 4.0, "kinetic_energy_and_motion": "O 95%; stretches Bi–O"}, {"frequency_cm-1": 441, "symmetry": "A2", "allowed_in": "Raman", "gruneisen_parameter": 1.23, "slope_cm-1_per_GPa": 11.8, "kinetic_energy_and_motion": "O 100%; stretches Bi–O"}, {"frequency_cm-1": 442, "symmetry": "A2", "allowed_in": "Raman", "gruneisen_parameter": 1.27, "slope_cm-1_per_GPa": 12.2, "kinetic_energy_and_motion": "O 100%; stretches Bi–O"}, {"frequency_cm-1": 445, "symmetry": "B1", "allowed_in": "Raman and infrared", "gruneisen_parameter": 0.42, "slope_cm-1_per_GPa": 4.1, "kinetic_energy_and_motion": "O 98%; stretches Bi–O"}, {"frequency_cm-1": 493, "symmetry": "B2", "allowed_in": "Raman and infrared", "gruneisen_parameter": 0.32, "slope_cm-1_per_GPa": 3.5, "kinetic_energy_and_motion": "O 95%; stretches Bi–O"}, {"frequency_cm-1": 512, "symmetry": "B1", "allowed_in": "Raman and infrared", "gruneisen_parameter": 0.49, "slope_cm-1_per_GPa": 5.5, "kinetic_energy_and_motion": "O 97%; stretches Bi–O"}, {"frequency_cm-1": 522, "symmetry": "B1", "allowed_in": "Raman and infrared", "gruneisen_parameter": 0.57, "slope_cm-1_per_GPa": 6.5, "kinetic_energy_and_motion": "O 98%; stretches Bi–O"}, {"frequency_cm-1": 532, "symmetry": "A2", "allowed_in": "Raman", "gruneisen_parameter": 0.13, "slope_cm-1_per_GPa": 1.5, "kinetic_energy_and_motion": "O 93%; stretches Bi–O"}, {"frequency_cm-1": 544, "symmetry": "A2", "allowed_in": "Raman", "gruneisen_parameter": 0.17, "slope_cm-1_per_GPa": 2.0, "kinetic_energy_and_motion": "O 97%; stretches Bi–O"}, {"frequency_cm-1": 585, "symmetry": "B2", "allowed_in": "Raman and infrared", "gruneisen_parameter": 0.19, "slope_cm-1_per_GPa": 2.4, "kinetic_energy_and_motion": "O 95%; stretches Bi–O"}, {"frequency_cm-1": 614, "symmetry": "B1", "allowed_in": "Raman and infrared", "gruneisen_parameter": 0.46, "slope_cm-1_per_GPa": 6.2, "kinetic_energy_and_motion": "O 81%, Mo 18%; stretches Mo–O antisymmetrically"}, {"frequency_cm-1": 619, "symmetry": "A2", "allowed_in": "Raman", "gruneisen_parameter": 0.46, "slope_cm-1_per_GPa": 6.2, "kinetic_energy_and_motion": "O 83%, Mo 17%; stretches Mo–O antisymmetrically"}, {"frequency_cm-1": 690, "symmetry": "B1", "allowed_in": "Raman and infrared", "gruneisen_parameter": 0.13, "slope_cm-1_per_GPa": 2.0, "kinetic_energy_and_motion": "O 87%; stretches Mo–O antisymmetrically"}, {"frequency_cm-1": 692, "symmetry": "B2", "allowed_in": "Raman and infrared", "gruneisen_parameter": 0.28, "slope_cm-1_per_GPa": 4.2, "kinetic_energy_and_motion": "O 83%, Mo 16%; stretches Mo–O antisymmetrically"}, {"frequency_cm-1": 692, "symmetry": "A2", "allowed_in": "Raman", "gruneisen_parameter": 0.15, "slope_cm-1_per_GPa": 2.3, "kinetic_energy_and_motion": "O 87%; stretches Mo–O antisymmetrically"}, {"frequency_cm-1": 719, "symmetry": "A2", "allowed_in": "Raman", "gruneisen_parameter": -0.12, "slope_cm-1_per_GPa": -1.8, "kinetic_energy_and_motion": "O 90%; stretches Mo–O antisymmetrically"}, {"frequency_cm-1": 719, "symmetry": "B1", "allowed_in": "Raman and infrared", "gruneisen_parameter": -0.11, "slope_cm-1_per_GPa": -1.7, "kinetic_energy_and_motion": "O 90%; stretches Mo–O antisymmetrically"}, {"frequency_cm-1": 729, "symmetry": "A1", "allowed_in": "Raman and infrared", "gruneisen_parameter": 0.08, "slope_cm-1_per_GPa": 1.3, "kinetic_energy_and_motion": "O 92%; stretches Mo–O antisymmetrically"}, {"frequency_cm-1": 730, "symmetry": "B2", "allowed_in": "Raman and infrared", "gruneisen_parameter": 0.09, "slope_cm-1_per_GPa": 1.4, "kinetic_energy_and_motion": "O 92%; stretches Mo–O antisymmetrically"}, {"frequency_cm-1": 777, "symmetry": "A1", "allowed_in": "Raman and infrared", "gruneisen_parameter": 0.2, "slope_cm-1_per_GPa": 3.5, "kinetic_energy_and_motion": "O 79%, Mo 21%; stretches Mo–O antisymmetrically"}, {"frequency_cm-1": 808, "symmetry": "B2", "allowed_in": "Raman and infrared", "gruneisen_parameter": -0.25, "slope_cm-1_per_GPa": -4.4, "kinetic_energy_and_motion": "O 96%; stretches Mo–O"}, {"frequency_cm-1": 810, "symmetry": "A1", "allowed_in": "Raman and infrared", "gruneisen_parameter": -0.23, "slope_cm-1_per_GPa": -4.0, "kinetic_energy_and_motion": "O 97%; stretches Mo–O symmetrically"}, {"frequency_cm-1": 845, "symmetry": "B2", "allowed_in": "Raman and infrared", "gruneisen_parameter": -0.07, "slope_cm-1_per_GPa": -1.3, "kinetic_energy_and_motion": "O 81%, Mo 19%; stretches Mo–O antisymmetrically"}, {"frequency_cm-1": 857, "symmetry": "A1", "allowed_in": "Raman and infrared", "gruneisen_parameter": -0.18, "slope_cm-1_per_GPa": -3.4, "kinetic_energy_and_motion": "O 80%, Mo 20%; stretches Mo–O antisymmetrically"}, {"frequency_cm-1": 947, "symmetry": "B1", "allowed_in": "Raman and infrared", "gruneisen_parameter": 0.13, "slope_cm-1_per_GPa": 2.6, "kinetic_energy_and_motion": "O 95%; stretches Mo–O"}, {"frequency_cm-1": 947, "symmetry": "A2", "allowed_in": "Raman", "gruneisen_parameter": 0.13, "slope_cm-1_per_GPa": 2.6, "kinetic_energy_and_motion": "O 95%; stretches Mo–O"}], "bulk_modulus_GPa": 46, "percent_change_of_axes_for_1_percent_of_volume": {"a": 0.32, "b": 0.26, "c": 0.42}}, "structure": {"cell": {"a": 5.54, "b": 16.318, "c": 5.551}, "sites": [["Bi", "4a", 0.0256, 0.0772, 0.0126], ["Bi", "4a", 0.0234, 0.5771, 0.5], ["Mo", "4a", 0.0073, 0.7496, 0.9806], ["O", "4a", 0.0723, 0.6431, 0.8836], ["O", "4a", 0.0816, 0.1445, 0.4004], ["O", "4a", 0.1973, 0.272, 0.7145], ["O", "4a", 0.2228, 0.7713, 0.6375], ["O", "4a", 0.2352, -0.0003, 0.7257], ["O", "4a", 0.2356, 0.4997, 0.211]], "relaxed_in": "r²SCAN", "starting_structure": "a measured one from the Crystallography Open Database"}, "ground_state": {"method": "r²SCAN", "program": "dft", "energy_above_hull_meV_per_atom": 0, "magnetic_order": "none"}, "notes_on_the_results": {"notes": ["The lines at 50, 67, 77 and 81 cm⁻¹ move too unevenly on the two sides to have a single slope. Squeezing and stretching give Grüneisen parameters of 6.44 and 1.00 at 50 cm⁻¹; 9.64 and 1.27 at 67 cm⁻¹; 10.40 and 4.47 at 77 cm⁻¹; 12.34 and 4.37 at 81 cm⁻¹. Any other figure for such a line is the mean of the two sides', and counts as no value.", "A separate calculation of its harmonic spectrum, by frozen waves, found no imaginary mode at its own wavevectors.", "The remaining notes are on the crystal's structure and ground state.", "Only estimates put some other structures of this formula higher, so one may still be lower. They rest partly on a stored DFT result in the DFT code's r²SCAN+rVV10, shifted by a fit to the scale of the DFT code's r²SCAN, and partly on a structure that a learned potential relaxed, and DFT didn't.", "Without spin–orbit coupling, a wide gap in r²SCAN of an oxide of Bi is typically within about 10% of the measured edge of absorption."]}, "run_times": {"this_property": ["r²SCAN relaxation in a fixed cell, 8 runs (36 atoms, 100 k-points): from 67 s (4 steps) to 1.9 min (7 steps) on 16 vCPUs (AMD EPYC), summing to 13 min.", "r²SCAN DFPT Γ-point phonons with their ground state, 3 runs (36 atoms, 32 k-points): 3.2 to 3.5 min each on 16 vCPUs (AMD EPYC), summing to 10 min.", "Together these used 6.0 vCPU-hours."]}}